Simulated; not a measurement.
{"formula": "Cu2GeS3", "space_group": "Cc", "property": "point defect", "of": {"defect": "Cu on Ge's site"}, "method": {"name": "HSE06 supercell at one k-point, with the atoms held where r²SCAN left them after a search in PBEsol, and corrected for its size", "program": "VASP 6.6.1, with our DFT code for the band gap and the permittivities, and pydefect 0.10.1 for the correction", "known_error": "This sort of defect wasn't checked systematically, but donors' levels deeper than 0.1 eV were 0.3 eV from measured ones on average, and anion vacancies' 0.5 eV."}, "notes": ["Charges from +1 to −3 were calculated, in a supercell of 48 atoms whose images lie 9.8 Å apart. There, at one mean-value k-point, away from Γ, VASP relaxed 14 defect structures with PBEsol, and then, with r²SCAN, the best at each charge that the defect held. A relaxation stops, often at its first step in the second functional, once it is predicted to gain under 4 meV more in the first or 8 meV in the second, and that gain is counted. One that runs out of steps may have up to 50 meV left. The size correction (after Kumagai and Oba) uses a static permittivity of 10.9 to 13.5 by axis, from our DFT code's perturbation theory with r²SCAN. That functional gives this crystal a direct gap of only 0.43 eV, so the permittivity is a rough one, from a coarse k-mesh that avoids the points of high symmetry.", "Where Cu has a partly filled d or f shell, its levels are less sure, since its structures and spins are r²SCAN's, and a hybrid too can misplace such a shell.", "Each charge's spin was chosen in PBEsol, at a k-point that splits degenerate levels, so a higher one may be the true one. Only the nearest neighbours are listed, so longer bonds may be left out.", "The remaining notes are on the crystal's structure and ground state.", "r²SCAN puts Cu's and Ag's filled d levels too high, so such a compound's gap is typically 0.6 to 1.1 eV too narrow, and can close."], "caution": "Some of these results are doubtful; see the notes after them.", "structure": {"cell": {"a": 6.423, "b": 11.211, "c": 6.443, "beta": 109.05}, "sites": [["Cu", "4a", 0, 0.0848, 0], ["Cu", "4a", 0.0043, 0.2521, 0.4993], ["Ge", "4a", 0.02, 0.4126, 0.0186], ["S", "4a", 0.3796, 0.0824, 0.1328], ["S", "4a", 0.3807, 0.2471, 0.6259], ["S", "4a", 0.384, 0.4155, 0.1243]], "relaxed_in": "r²SCAN", "starting_structure": "a calculated one from the Materials Project"}, "values": {"host_band_gap_eV": 1.19, "stable_charges": [0, -1, -2], "further_charges_may_be_stable": true, "transition_levels": [{"charges": "0/-1", "above_valence_band_eV": null, "below_conduction_band_eV": null}, {"charges": "-1/-2", "above_valence_band_eV": 0.88, "below_conduction_band_eV": 0.31}]}, "ground_state": {"method": "r²SCAN", "program": "our DFT code", "energy_above_hull_meV_per_atom": 9, "magnetic_order": "none"}, "notes_on_the_results": {"notes": ["VASP then ran HSE06 on five of the defect's structures and on the perfect cell, with the atoms held. Those are the states that were stable in r²SCAN or might become so, and the hybrid hasn't tested any other charge. The valence-band top is the perfect cell's highest level, moved by r²SCAN's step from its k-point to the true top, and the gap of 1.2 eV is HSE06's by our DFT code.", "A carrier is widely spread in the hybrid. In so small a cell its exchange with itself and the size correction then make its level too deep, so that isn't settled. In our tests such acceptors came out 0.15 to 0.35 eV deeper than measured.", "As the Fermi level rises through the gap, the defect's charge goes from 0 to −1, then −2. (0/−1) isn't settled, and came out 0.35 eV above the valence-band top and 0.84 eV below the conduction-band bottom. (−1/−2) lies 0.88 eV above the valence-band top and 0.31 eV below the conduction-band bottom. No positive state was found to be stable in the gap (though the crossing (+1/0) lies only 0.07 eV inside the valence band).", "Counting from the valence-band top, the study from r²SCAN's energies, in the same gap, has (0/−1) at 0.23 eV; (−1/−2) at 0.57 eV.", "At a charge of −2, with one unpaired electron and 39% of the atoms' spin on one Cu and one S, it has 4 S at 2.23 to 2.32 Å, where Ge had 4 S at 2.21 to 2.35 Å. At a charge of −1, with two unpaired electrons and 45% of the atoms' spin on two Cu and two S, it has 4 S at 2.23 to 2.32 Å, where Ge had 4 S at 2.21 to 2.35 Å. At a charge of 0, with one unpaired electron and 61% of the atoms' spin on two Cu and two S, it has 4 S at 2.23 to 2.32 Å, where Ge had 4 S at 2.21 to 2.35 Å.", "At a charge of 0 a carrier has a wide orbital, which in so small a cell gains up to 0.15 eV too much by exchange with itself, so it may be bound that much less.", "The closed shell at a charge of −3 didn't come out stable, but may be, since in r²SCAN the size correction and the valence-band top's move to HSE06's come to over two thirds of its level's height."]}, "run_times": {"this_property": ["Our DFT code, r²SCAN single point (12 atoms, 36 k-points): 11 s on 4 vCPUs (AMD EPYC).", "Our DFT code, HSE06 single point with band energies (12 atoms, 80 k-points, bands at 3 k-points): 2.4 min on 16 vCPUs (AMD EPYC).", "Our DFT code, r²SCAN single point with band energies (12 atoms, 100 k-points, bands at 4 k-points): 19 s on 4 vCPUs (AMD EPYC).", "Our DFT code, r²SCAN DFPT permittivity and Born charges with their ground state (12 atoms, 36 k-points): 2.9 min on 16 vCPUs (AMD EPYC).", "Our DFT code, r²SCAN DFPT Γ-point phonons with their ground state (12 atoms, 36 k-points): 16 min on 16 vCPUs (AMD EPYC).", "pydefect, finite-size charge corrections, 19 runs: 2 to 4 s each on 4 vCPUs (AMD EPYC), summing to 54 s.", "Its runs, timed or not, include those on the perfect crystal, and the semilocal search for the defect's structures."]}}